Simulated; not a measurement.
{"property": "XPS core-level shifts at a defect", "host": "silicon", "formula": "Si", "space_group": "Fd-3m", "defect": "Bi on a site of Si next to Se on a site of Si", "symbol": "Bi_Si–Se_Si(+1)", "charge": 1, "series": ["Core-level shifts of Se in silicon", "Core-level shifts of Bi in silicon", "Core-level shifts of the host's atoms around a guest on a site of Si next to Se on a site of Si in silicon"], "method": "Every value is calculated by DFT, and not measured, in the plane-wave PAW program VASP 6.6.1. The cell has 216 sites, on a lattice from r²SCAN in our DFT code, with one mean-value k-point, a cutoff of 320 eV and the PAW files Bi_d, Se_GW and Si_GW. The start is the lowest state of this charge in an earlier search of many sites, shapes and spins, in r²SCAN and HSE06. Its relaxation is in the meta-GGA r²SCAN, as a closed shell. That state's bonds, charges and core levels are used to choose at most three atoms, within 5.5 Å of the defect. On that structure, r²SCAN, the screened hybrid HSE06 and the GGA PBEsol give each one's binding energy as the difference of two total energies (ΔSCF), without and with a whole core hole. Its electron leaves the cell, the valence electrons relax, and the atoms and the other core electrons are held. The hole has no spin, and there is no spin–orbit coupling. Such an energy holds a constant of the PAW file, so only its shift is given, from a reference in the same supercell. Our own code aligns each cell with the perfect one by its far atoms' core levels, and takes out the potential of a charged defect's images, as Kumagai and Oba's point charges (Phys. Rev. B 89, 195205) in the crystal's calculated static permittivity. The warm-ups start from neutral atoms' density, which in a charged cell draws a harmless warning from VASP's mixer (BRMIX).", "definitions": "A positive shift is to a higher binding energy. It's that between two peaks of one sample, with one Fermi level, in the limit of few defects. A defect that moves the Fermi level also moves all the peaks together, which isn't counted. A charged defect's own potential is counted, with no screening by free carriers or by a nearby defect of the other sign. The initial-state part is from the Kohn–Sham core level in the ground state, and the screening part is the rest, which is negative where the electrons screen the hole better than at the reference. The final state is the one that an SCF with a closed shell reached, and there are no satellites, widths or intensities. Few atoms lie beside a dilute defect, so a shift doesn't show that its peak could be seen. A small v is a vacancy.", "lab_check": "This method missed its lab check, whose mark was a mean miss of 25%. On 36 shifts of a host's atom with one or two known bonds changed, r²SCAN's mean miss was 0.63 eV, or 56% of the measured shifts' mean size (59% in HSE06 and 52% in PBEsol). Of the 34 that were measured at 0.3 eV or more, it gave 33 the right sign and 1 almost no shift, but it gave the smaller shift of Si–H in silicon the wrong sign. All are lines of O, C, Si, Ge or As, so no metal's line was checked, and none was measured at a lone defect in a bulk crystal. They are of the same bond at a surface, at an interface or in a film, where its strain, screening and charge differ. Our shift was too large in 13 of the 14 where our defect was charged (mostly O–H), and too small in 15 of the 22 where it was neutral. On 6 shifts between two forms of a guest, mostly in heavily doped or implanted samples, r²SCAN's mean miss was 2.55 eV (89%), with every sign right. Most of that miss is from two shifts in SiO₂ between forms of opposite charge, which it made about 2.5 times too large.", "known_error": "In our tests in r²SCAN, a cell about twice as large moved 35 shifts at 16 charged defects by a mean 0.02 eV (1.5% of their mean size) and at most 0.08, and 12 shifts at 6 neutral ones by a mean 0.04 eV (6%) and at most 0.15, at a deep defect in silicon. A cutoff of 600 eV with harder PAW files for the light elements moved 20 shifts by a mean 0.01 eV (0.7%). Like atoms' core levels in the perfect cells differ by up to 0.04 eV, and mostly by under 0.01, so a shift of under 0.1 eV means little. Searching 61 defects again, with three times the random moves, found a lower state at 7 of their 183 stable charges (4%).", "notes": ["With one k-point, atoms that should be alike beside a deep defect in silicon can differ in their places and shifts, and the most shifted of them is the one given. ", "Bi's PAW file holds its 5s and 5p shells frozen. It wasn't tested, but in our tests on gas molecules such files made W's and Pt's 4f shifts 31 and 4% larger than all-electron ΔSCF's in PySCF.", "In our tests on a few gas molecules, the frozen core of this PAW file for Si made Si 2p shifts about 10% larger than all-electron ΔSCF's in PySCF with bonds to F or Cl, and about 20% with bonds to O."], "lines": [{"line": "Se 3d", "atom": "Se1", "which": "the defect's own Se", "neighbours_in_r²SCAN": "3 Si at 2.41 Å and 1 Bi at 3.21 Å", "against": "the line of Se_Si(0) in the same crystal", "note": "With the hole in the reference the far atoms feel only part of the charge that they do of a hole in the perfect crystal (64% in r²SCAN, 72% in HSE06 and 62% in PBEsol). So some charge may have fallen towards that hole, or another final state may lie close by, and this shift is less sure.", "shift_eV": {"r²SCAN": 0.1, "HSE06": 0.15, "PBEsol": 0.1}, "agreement_between_methods": "The three methods don't settle the sign, as at least one is within 0.1 eV of zero. They span 0.05 eV, or 43% of their mean size.", "parts_in_r²SCAN_eV": {"initial_state": -0.03, "screening": 0.13}, "alignment_and_images_included_in_r²SCAN_eV": 0.24, "reference_sites_in_r²SCAN": [{"neighbours": "4 Si at 2.51 to 2.56 Å"}]}, {"line": "Bi 4f", "atom": "Bi2", "which": "the defect's own Bi", "neighbours_in_r²SCAN": "3 Si at 2.63 Å and 1 Se at 3.21 Å", "against": "the line of Bi_Si(+1) in the same crystal", "shift_eV": {"r²SCAN": -0.77, "HSE06": -0.77, "PBEsol": -0.67}, "agreement_between_methods": "The three methods agree on the sign. They span 0.10 eV, or 14% of their mean size.", "parts_in_r²SCAN_eV": {"initial_state": -0.77, "screening": 0.0}, "alignment_and_images_included_in_r²SCAN_eV": 0.0, "reference_sites_in_r²SCAN": [{"neighbours": "4 Si at 2.62 Å"}]}, {"line": "Si 2p", "atom": "Si4", "which": "the Si whose bonds the defect changes most, or one of several such, which is on or near a site of its own, 2.4 Å from the nearest part of the defect", "neighbours_in_r²SCAN": "3 Si at 2.35 Å and 1 Se at 2.41 Å", "against": "the line of Si in the perfect crystal", "shift_eV": {"r²SCAN": 0.98, "HSE06": 1.05, "PBEsol": 0.87}, "agreement_between_methods": "The three methods agree on the sign. They span 0.18 eV, or 19% of their mean size.", "parts_in_r²SCAN_eV": {"initial_state": 1.06, "screening": -0.08}, "alignment_and_images_included_in_r²SCAN_eV": 0.25, "reference_sites_in_r²SCAN": [{"neighbours": "4 Si at 2.36 Å"}]}], "structure_in_r²SCAN": {"shape": "One Se lies between the sites, with 3 Si at 2.41 Å and 1 Bi at 3.21 Å. One Bi lies on a 4-fold site of Si, with 3 Si at 2.63 Å and 1 Se at 3.21 Å. A 4-fold site of Si is empty, 1.11 Å from the Se and 2.10 Å from the Bi. Those two atoms are 3.21 Å apart.", "largest_force_eV_per_Å": 0.02, "triplet_above_the_closed_shell_at_this_structure_and_k_point_eV": 0.93, "nearest_and_most_shifted_atoms": {"columns": "atom, x, y and z (Å from the defect's middle), and initial-state shift (eV; Bi 4f, Se 3d and Si 2p) from its own site in the perfect crystal, or for one of the defect's own atoms from its reference", "rows": ["Se1 -0.830 0.836 0.830 -0.03", "Bi2 1.021 -1.029 -1.020 -0.77", "Si3 1.245 1.701 1.696 +1.06", "Si4 -1.696 1.702 -1.244 +1.06", "Si5 -1.696 -1.241 1.696 +1.05", "Si6 2.656 -2.655 0.240 +0.22", "Si7 -0.240 -2.655 -2.656 +0.22", "Si8 2.652 0.242 -2.651 +0.24", "Si9 -0.204 3.003 3.003 +0.29", "Si10 -3.003 3.004 0.204 +0.29", "Si11 -3.004 0.203 3.004 +0.29", "Si12 -1.562 4.301 1.562 +0.28", "Si13 -1.562 1.562 4.301 +0.28", "Si14 -4.301 1.562 1.563 +0.28", "Si15 -0.150 -2.535 2.909 +0.43", "Si16 -2.909 -2.535 0.150 +0.43", "Si17 -2.908 0.153 -2.539 +0.42", "Si18 2.539 0.153 2.909 +0.42", "Si19 2.539 2.915 0.150 +0.42"]}, "references": {"Bi_Si(+1)": "One Bi lies on a 4-fold site of Si, with 4 Si at 2.62 Å.", "Se_Si(0)": "One Se lies on a 4-fold site of Si, with 4 Si at 2.51 to 2.56 Å."}, "primitive_cell_Å": ["0.0000 2.7221 -2.7221", "-2.7221 -2.7221 0.0000", "0.0000 2.7221 2.7221"], "supercell_matrix": [[-3, -6, -3], [-3, 0, 3], [-3, 0, -3]], "nearest_image_Å": 16.3}, "run_times": ["r²SCAN relaxation in VASP, with core levels and a triplet's single point, 3 runs (216 atoms): 715 to 971 s each on 16 vCPUs (AMD EPYC).", "r²SCAN relaxation of the perfect cell in VASP, with core levels and Bader charges (216 atoms): 466 s on 16 vCPUs (AMD EPYC).", "r²SCAN single point in VASP, and its Bader charges in critic2 (216 atoms): 447 s on 16 vCPUs (Intel Xeon).", "r²SCAN single points without a core hole and with each, in VASP, from a semilocal warm-up, 4 runs (216 atoms): 469 to 1,639 s each on 16 vCPUs (AMD EPYC, Intel Xeon).", "HSE06 single point without a core hole, in VASP, from a semilocal warm-up, 4 runs (216 atoms): 1,029 to 1,251 s each on 16 vCPUs (AMD EPYC).", "HSE06 single point with a core hole, in VASP, from a semilocal warm-up, 6 runs (216 atoms): 870 to 1,404 s each on 16 vCPUs (AMD EPYC, Intel Xeon).", "PBEsol single points without a core hole and with each, in VASP, from a semilocal warm-up, 4 runs (216 atoms): 253 to 592 s each on 16 vCPUs (AMD EPYC).", "PBEsol single point without a core hole, in VASP, from a semilocal warm-up (216 atoms): 156 s on 16 vCPUs (AMD EPYC)."]}